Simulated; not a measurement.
{"formula": "Na2Mn3Cl8", "space_group": "R-3m", "property": "electronic permittivity and Born charges", "method": {"name": "HSE06 perturbation theory, with the ions held, on the structure from r²SCAN+U (U = 1.7 eV on Mn), in its magnetic order", "program": "dft", "known_error": "In our tests of HSE06 on 15 magnetic insulators, beside four in which it gave no value or didn't finish, the electronic permittivity was typically 6% from the measured one, and no crystal's mean error was much over 10%, except in two compounds of Eu, whose values were 20 and 51% too high."}, "notes": ["The indices and the reflectance, at normal incidence, hold well below the gap and above the vibrations, and the polarisability is by Clausius and Mossotti's relation. A single permittivity is a mean over directions, and the single index and the reflectance follow from the mean electronic permittivity. The principal indices are listed lowest first, and the birefringence is their spread.", "Tensors have x along a and y in the plane of a and b, and a Born tensor is that of the atom at its site's listed position, with a row for each direction of the field. An element's sites are numbered in the structure's order.", "The structure's stability wasn't tested in HSE06.", "The remaining notes are on the crystal's structure and ground state.", "In our tests on five chlorides and bromides, the gap in r²SCAN with a U was up to 1.5 eV too narrow.", "r²SCAN+U can choose the wrong magnetic order, or give one to a crystal that really has none."], "caution": "Some of these results are doubtful; see the notes after them.", "values": {"electronic_permittivity": 2.76, "refractive_index": 1.66, "principal_refractive_indices": [1.609, 1.687, 1.687], "birefringence": 0.077, "reflectance_below_the_gap": 0.062, "electronic_polarisability_Å3_per_formula_unit": 27.8, "electronic_permittivity_tensor": [[2.84, 0, 0], [0, 2.84, 0], [0, 0, 2.59]], "born_charges_e": [{"site": "Na", "mean": 1.19, "tensor": [[1.06, 0, 0], [0, 1.06, 0], [0, 0, 1.46]]}, {"site": "Mn", "mean": 2.18, "tensor": [[2.2, 0, 0], [0, 2.73, 0.24], [0, 0.24, 1.62]]}, {"site": "Cl1", "mean": -1.11, "tensor": [[-1.28, 0, 0], [0, -1.28, 0], [0, 0, -0.79]]}, {"site": "Cl2", "mean": -1.12, "tensor": [[-1.06, -0.17, -0.25], [-0.17, -1.26, 0.14], [-0.2, 0.11, -1.03]]}]}, "structure": {"cell": {"a": 7.46, "c": 19.616}, "sites": [["Na", "6c", 0, 0, 0.3418], ["Mn", "9d", 0.5, 0, 0.5], ["Cl", "6c", 0, 0, 0.0952], ["Cl", "18h", 0.1585, 0.8415, 0.2399]], "relaxed_in": "r²SCAN+U (U = 1.7 eV on Mn)", "starting_structure": "a measured one from the Crystallography Open Database"}, "ground_state": {"method": "r²SCAN+U", "program": "dft", "energy_above_hull_meV_per_atom": 1, "magnetic_order": "antiferromagnetic", "kind_of_order_is_decided_in_this_method": false}, "notes_on_the_results": {"notes": ["Those differ slightly, which adds to the error of any difference between the runs, and can by itself fail a check.", "The field's k-mesh was a little too coarse. So HSE06's response is corrected by half of the change that PBEsol+U shows from that mesh to a converged one, since HSE06's electronic permittivity changed by about that share in our tests. Uncorrected, the mean electronic permittivity is 2.74.", "The remaining notes are on the crystal's structure and ground state.", "The magnetic order is undecided, since the lowest states are too close to rank with confidence.", "The gap depends on the order: in r²SCAN+U and on the same k-points, another state, with a net moment of 15.0 μB per formula unit, has a gap that is 0.06 eV narrower."]}, "run_times": {"this_property": ["HSE06 single point (26 atoms, 4 k-points, spin-polarised): 37 s on 16 vCPUs (Intel Xeon).", "HSE06 DFPT permittivity and Born charges with their ground state (26 atoms, 4 k-points, spin-polarised): 12 min on 32 vCPUs (Intel Xeon).", "PBEsol+U single point (26 atoms, 25 k-points, spin-polarised): 15 s on 4 vCPUs (AMD EPYC).", "PBEsol+U single point (26 atoms, 64 k-points, spin-polarised): 9 s on 16 vCPUs (Intel Xeon).", "PBEsol+U single point with band energies, 2 runs (26 atoms, 64 k-points, spin-polarised): 12 s (bands at 4 k-points) and 21 s (bands at 26 k-points) on 16 vCPUs (Intel Xeon).", "PBEsol+U DFPT permittivity and Born charges with their ground state (26 atoms, 4 k-points, spin-polarised): 71 s on 16 vCPUs (Intel Xeon).", "PBEsol+U DFPT permittivity and Born charges with their ground state (26 atoms, 25 k-points, further k-points of its own for the field's response, spin-polarised): 63 s on 16 vCPUs (Intel Xeon).", "Together these used 7.4 vCPU-hours."]}}